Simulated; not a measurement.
{"formula": "Rb6O(PO4)Cl", "space_group": "F-43m", "property": "Bader charges", "method": {"name": "r²SCAN, with Bader's analysis of the density", "program": "our DFT code", "known_error": "In our tests on over 100 crystals, our DFT code's and VASP's mean charges of an element differed by 0.01 e in the median, and by about 0.3 e at most, in perchlorates, where our DFT code's match a calculation with all the electrons."}, "notes": ["Sites are numbered by element in the order of the structure's list, and are given only where an element's atoms differ by 0.05 e or more.", "A Bader charge is not an oxidation state: in a salt it's usually smaller, and in an alloy it also counts how the atoms share the space.", "Our own script averages the atoms' charges, and gives any maximum of the density on a bond between two like atoms of a non-metal or metalloid to those atoms.", "The remaining notes are on the crystal's structure and ground state.", "The gap in r²SCAN is typically 20 to 30% too narrow, by our tests."], "values": {"mean_charges_e": {"Rb": 0.83, "P": 3.83, "O": -1.58, "Cl": -0.88}, "charges_of_unlike_sites_e": {"O1": -1.47, "O2": -1.61}, "mean_basin_volumes_Å3": {"Rb": 29.8, "P": 3.0, "O": 19.3, "Cl": 48.4}}, "structure": {"cell": {"a": 10.954}, "sites": [["Rb", "24f", 0.2417, 0, 0], ["P", "4c", 0.25, 0.25, 0.25], ["O", "4a", 0, 0, 0], ["O", "16e", 0.3319, 0.3319, 0.3319], ["Cl", "4d", 0.75, 0.75, 0.75]], "relaxed_in": "r²SCAN", "starting_structure": "a calculated one from the Open Quantum Materials Database"}, "ground_state": {"method": "r²SCAN", "program": "our DFT code", "energy_above_hull_meV_per_atom": 65, "magnetic_order": "none"}, "run_times": {"this_property": ["Our DFT code, r²SCAN single point with Bader charges (13 atoms, 5×5×5 k-mesh): 26 s on 4 vCPUs (Intel Xeon)."]}}